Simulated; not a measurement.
{"formula": "Fe2Ni", "space_group": "P-3m1", "property": "Bader charges", "method": {"name": "r²SCAN, with Bader's analysis of the density", "program": "our DFT code", "known_error": "In our tests on over 100 crystals, our DFT code's and VASP's mean charges of an element differed by 0.01 e in the median, and by about 0.3 e at most, in perchlorates, where our DFT code's match a calculation with all the electrons."}, "notes": ["A Bader charge is not an oxidation state: in a salt it's usually smaller, and in an alloy it also counts how the atoms share the space.", "Our own script averages the atoms' charges, and gives any maximum of the density on a bond between two like atoms of a non-metal or metalloid to those atoms.", "Electrons between the atoms, as in an electride, count as an atom's unless the density has a maximum there.", "The remaining notes are on the crystal's structure and ground state.", "r²SCAN puts the magnetic metals Cr, Fe and Co too low in energy beside many of their compounds, so one that has been made can seem unstable, most of all where that element is among its competing phases.", "r²SCAN can give a metal moments that are too large, or that the real one lacks, and can choose the wrong order."], "structure": {"cell": {"a": 4.018, "c": 2.459}, "sites": [["Fe", "2d", "1/3", "2/3", 0.3356], ["Ni", "1a", 0, 0, 0]], "relaxed_in": "r²SCAN", "starting_structure": "a calculated one from the Alexandria database"}, "values": {"mean_charges_e": {"Fe": 0.16, "Ni": -0.32}, "mean_basin_volumes_Å3": {"Fe": 11.2, "Ni": 12.0}}, "ground_state": {"method": "r²SCAN", "program": "our DFT code", "energy_above_hull_meV_per_atom": 81, "magnetic_order": "ferromagnetic"}, "notes_on_the_results": {"notes": ["The remaining notes are on the crystal's structure and ground state.", "Another structure of this formula, one from Alexandria in space group Cmcm, lies 43 meV per atom below the crystal."]}, "run_times": {"this_property": ["Our DFT code, r²SCAN single point with Bader charges (3 atoms, 6,561 k-points, spin-polarised): 1.7 min on 4 vCPUs (Intel Xeon)."]}}